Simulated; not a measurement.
{"property": "binding of a point defect to a dislocation", "host": "Si", "host_structure": "diamond-cubic", "dislocation": "30° Shockley partial", "burgers_vector": "1/6⟨112⟩, 2.22 Å long", "line": "⟨110⟩", "glide_plane": "{111}", "form": "glide set, with its core atoms paired along the line", "defect": "O in place of Si", "series": ["Substitutes for Si, and its vacancy, at the 30° Shockley partial in Si, by defect", "O in place of Si at the dislocations of Si, by dislocation", "Substitutional O at the 30° Shockley partial in diamond-cubic elements, by host"], "definition": "The defect's energy in the perfect crystal less that at its best place found at the core, each over the same cell without it, so that a positive value means attraction. The defect is defined by the atoms added and removed, and may take any shape. The main value has the Fermi level at the middle of each method's own gap, and on each side the charge that HSE06 makes stable there, among those found. The cores' own bands keep their filling.", "cell": "A periodic cell of 576 atoms, 15.4 Å long along the line, has two straight dislocations of opposite sign, joined by a ribbon of intrinsic stacking fault. Each lies 18 Å from the nearest other, and the cell was strained to cancel its mean stress, except along the line. One dislocation takes the defect.", "method": "Plane-wave PAW DFT in our DFT code, at 0 K, with no vibrations or spin–orbit coupling. Every run has a cutoff of 330 eV (the middle of its fade, and below the program's default for many elements) and Gaussian smearing of 0.01 eV. r²SCAN relaxed the structures, at its own lattice. The values in HSE06 and a dielectric-dependent r²SCAN hybrid (8.5% exact exchange, which is 1/ε∞ in r²SCAN) are single points on those. Each supercell's energy follows our DFT code's search for lower electronic states, magnetic ones included. The reference is a perfect supercell of 576 atoms with the same length along the line. Forces are under 0.02 eV/Å, at the k-point (¼, ¼, ¼). Charged cells have Kumagai and Oba's correction, with r²SCAN's static permittivity (a mean of 11.7), and the two cells are aligned by the potential at the atoms farthest from the cores. A charge counts only where our own test finds its carriers bound to the defect, and not spread through the cell or along a core. A carrier that only a hybrid's own relaxation would trap is missed.", "search": "At the core the learned potential PET-MAD made 79 relaxations, from unlike sites and from random leaps. At each charge of the main search another learned potential relaxed 59 starts. DFT relaxed 10 structures: the lowest of those and some sites picked for their strain or bonding, and at other charges its own lowest. The perfect crystal was searched likewise, with 16 in DFT.", "known_errors": "This kind of calculation missed its small check against measurements. In Si, r²SCAN binds neutral O 44% and neutral B 90% more strongly than measured, and neutral Au 53% more weakly, though measurements average over sites. A weaker check of sites, mostly against images of nitride alloys, passed with 9 of 10: in eight cases in GaN, AlN and diamond (four from one experiment) r²SCAN puts the solute on the observed side of the core, as its size alone would, and in GaN it picks the dislocation that gathers more Al, but not the one that gathers more Mg. Binding energies in other hosts, and the charge levels, are unchecked. In 15 repeats, a cell with 1.8 times the atoms changed r²SCAN's binding by 0.025 eV (3%) on average, and by up to 0.08 eV (20%) for a charged dopant in GaAs. In 5, a longer line changed it by 0.016 eV (1%) on average. In 29 random cases, two searches from different seeds, one twice as wide and neither with exchanges of atoms, gave main values within 0.05 eV in 25. For a vacancy and an interstitial in SiC they differed by 0.6 and 0.7 eV (19 and 66%). In 6 cases the energy at some charge differed by over 0.1 eV, so the other charges and the levels are less sure. On 67 bindings in 14 semiconductors, r²SCAN in VASP differed by 0.024 eV (2%) on average, and at most by 0.18 eV (43%), for Cu in InP. That leaves out five in which VASP ended in another spin state, and those in which it gave no value. In 58 tests of r²SCAN, PBEsol and RPBE on small cells, these settings gave forces within 0.5% of those at 600 eV with the default cores.", "charge": {"at_the_core": 0, "in_the_perfect_crystal": 0}, "binding_energy_eV": {"r²SCAN": 1.65, "HSE06": 1.78, "dielectric-dependent r²SCAN hybrid": 1.73}, "agreement": "All find attraction. They span 0.13 eV, or 8% of their mean size.", "by_charge": {"+2": {"r²SCAN at the core": "not calculated", "r²SCAN in the perfect crystal": "leaves holes in a band"}, "+1": {"r²SCAN at the core": "not calculated", "r²SCAN in the perfect crystal": "2 Si at 1.70 Å, 1.0 μB, and metastable, as freeing carriers to a band gains 0.12 eV"}, "0": {"r²SCAN at the core": "2 Si at 1.69 Å, 0.0 μB", "r²SCAN in the perfect crystal": "2 Si at 1.69 Å, 0.0 μB", "binding_eV": {"r²SCAN": 1.65, "HSE06": 1.78}}, "−1": {"r²SCAN at the core": "not calculated", "r²SCAN in the perfect crystal": "2 Si at 1.67 Å, 1.0 μB"}, "−2": {"r²SCAN at the core": "leaves electrons in a band", "r²SCAN in the perfect crystal": "not calculated"}}, "charge_levels": {"about": "Transitions between the charges that count, in eV above the perfect crystal's valence edge, so with no shallow, hydrogen-like ones. HSE06 has only the charges that r²SCAN makes stable, or nearly so, in or near its gap, at the core or in the crystal. The core's are given only within the window in which the clean core stays neutral, as judged by the clean array's bands and by opening a bond to trap two carriers.", "r²SCAN": {"crystal's_gap": 0.77, "in_the_perfect_crystal": {"0/−1": 0.64}, "window": [0.14, 0.73], "at_the_core": "none found", "binding_eV_with_the_Fermi_level_at_the_window's_ends": [1.65, 1.56]}, "HSE06": {"crystal's_gap": 1.15, "in_the_perfect_crystal": {"+1/0": 0.06, "0/−1": 0.91}, "window": [0.16, 1.11], "at_the_core": "none found", "binding_eV_with_the_Fermi_level_at_the_window's_ends": [1.78, 1.58]}}, "by_place": {"about": "r²SCAN's binding at each unlike place that it relaxed, with the charge 0 there and in the perfect crystal.", "columns": ["x from the core's middle (Å)", "y", "the clean site's volume (% over the crystal's)", "nearest atoms", "binding (eV)"], "rows": [[2.2, -0.7, 8.2, "2 Si at 1.69 Å", 1.65], [-0.5, 1.2, 1.1, "2 Si at 1.69–1.70 Å", 1.56], [0.6, 1.2, 1.9, "2 Si at 1.69–1.70 Å", 1.44], [0.6, 0.5, 1.1, "2 Si at 1.70 Å", 1.41], [-1.6, 3.4, -5.0, "2 Si at 1.68–1.69 Å", 0.96], [-2.7, 0.4, 8.3, "2 Si at 1.69–1.70 Å", 0.32], [-10.3, -8.2, 0.1, "2 Si at 1.69 Å", -0.03, "between the dislocations"]]}, "structures_in_r²SCAN": {"about": "Of the main states. Atoms are given in Å from the guest, with z along the line, and at the core y normal to {111}. The crystal's nearest neighbours are 2.36 Å apart. A Löwdin charge depends on its basis, and suits only a comparison of the two places.", "clean_core": {"period_ang": 7.7, "in_7.70_ang_of_line": {"rings_of_3_4_5_or_7_atoms": {"5": 3}, "atoms_without_their_four_usual_neighbours": {}}, "shortest_and_longest_bonds_ang": {"Si–Si": [2.31, 2.46]}, "least_and_greatest_bond_angle_deg": [90, 126]}, "at_the_core": {"ang_from_the_core's_middle": 2.3, "side": "away from the extra half-plane (stretched)", "clean_site's_Voronoi_volume_percent_over_the_crystal's": 8.2, "clean_site's_neighbours": {"Si": 4}, "electron's_potential_energy_at_the_clean_site_over_the_far_atoms'_eV": -0.14, "nearest_atoms": "2 Si at 1.69 Å", "ang_off_its_site": 1.09, "host_atoms_that_moved_over_0.3_bonds": 0, "Lowdin_charge_e": -0.78, "moment_added_to_the_cell_muB": 0.0, "atoms": ["O 0.00 0.00 0.00", "Si -0.35 -1.64 0.21", "Si 0.84 1.01 -1.06", "Si -0.09 0.46 -3.13", "Si 0.71 -2.69 -1.60", "Si 0.66 1.45 2.81", "Si -1.85 1.58 2.23", "Si 3.11 0.46 -1.20", "Si 0.63 -2.48 2.25", "Si -2.67 -2.43 0.01", "Si 1.01 3.48 -0.80", "Si 2.96 -1.90 -1.46", "Si 2.91 0.57 2.57", "Si -0.44 -1.86 -3.50", "Si 2.90 -1.81 2.40"]}, "in_the_perfect_crystal": {"nearest_atoms": "2 Si at 1.69 Å", "ang_off_its_site": 1.08, "host_atoms_that_moved_over_0.3_bonds": 0, "Lowdin_charge_e": -0.78, "moment_added_to_the_cell_muB": 0.0, "relaxation_volume_from_the_cell's_pressure_ang3": -14.3, "atoms": ["O 0.00 0.00 0.00", "Si -1.59 -0.26 0.50", "Si 1.23 -0.26 -1.13", "Si 1.50 0.16 2.60", "Si 0.58 2.78 1.02", "Si 0.40 0.60 -3.14", "Si -1.79 -2.58 0.71", "Si 1.52 -2.58 -1.20", "Si -2.92 0.60 -1.24", "Si -0.69 -3.38 -1.20", "Si -1.82 -0.18 -3.17", "Si -2.68 0.61 2.53", "Si 3.54 0.61 -1.04", "Si -0.58 3.59 -0.99", "Si 1.50 -2.30 2.59"]}}, "run_times": ["r²SCAN relaxation of the host alone in the dipole's cell, with a search for lower electronic states, in our DFT code (576 atoms): 293 s on 32 vCPUs (AMD EPYC).", "a search of a defect's sites and shapes, with the learned potential PET-MAD, 2 runs (576 atoms): 204 to 425 s each on 16 vCPUs (AMD EPYC, Intel Xeon).", "r²SCAN relaxation of the defect in the dipole's cell, with a search for lower electronic states, in our DFT code, 10 runs (576 atoms): 27 to 110 s each on one H100.", "relaxations with a learned potential, and not DFT, 8 runs (576 atoms): 4 to 17 s each on one shared H100.", "r²SCAN relaxation of the host after the guest has left, in the dipole's cell, with a search for lower electronic states, in our DFT code (576 atoms): 29 s on one H100.", "HSE06 single point of the defect in the dipole's cell, with a search for lower electronic states, in our DFT code (576 atoms): 52 s on one H100.", "HSE06 single point of the host alone in the dipole's cell, with a search for lower electronic states, in our DFT code (576 atoms): 46 s on one H100.", "r²SCAN relaxation of carriers that the clean core traps, in the dipole's cell, with a search for lower electronic states, in our DFT code, 2 runs (576 atoms): 335 to 360 s each on 32 vCPUs (AMD EPYC).", "dielectric-dependent r²SCAN hybrid single point of the defect in the dipole's cell, with a search for lower electronic states, in our DFT code (576 atoms): 69 s on one H100.", "dielectric-dependent r²SCAN hybrid single point of the host alone in the dipole's cell, with a search for lower electronic states, in our DFT code (576 atoms): 57 s on one H200.", "r²SCAN relaxation of the host alone in the perfect supercell, with a search for lower electronic states, in our DFT code (576 atoms): 321 s on 32 vCPUs (AMD EPYC).", "r²SCAN relaxation of the defect in the perfect supercell, with a search for lower electronic states, in our DFT code, 16 runs (576 atoms): 36 to 140 s each on one H100.", "HSE06 single point of the defect in the perfect supercell, with a search for lower electronic states, in our DFT code, 3 runs (576 atoms): 51 to 57 s each on one H100.", "HSE06 single point of the host alone in the perfect supercell, with a search for lower electronic states, in our DFT code (576 atoms): 47 s on one H100.", "dielectric-dependent r²SCAN hybrid single point of the defect in the perfect supercell, with a search for lower electronic states, in our DFT code (576 atoms): 66 s on one H100.", "dielectric-dependent r²SCAN hybrid single point of the host alone in the perfect supercell, with a search for lower electronic states, in our DFT code (576 atoms): 56 s on one H200."]}